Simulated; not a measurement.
{"formula": "Ca4LaO(BO3)3", "space_group": "Cm", "property": "the elastic constants, and the bulk, shear and Young's moduli", "method": {"name": "small strains, starting from the crystal as relaxed in LAK", "program": "VASP 6.6.1", "run_in": "LAK", "as_run": ["VASP strained the relaxed crystal, in LAK."], "in_general": "The cell is strained slightly along each independent direction, its atoms are relaxed, and the elastic constants are read from the stresses, in the ground state's own method and magnetic order. The moduli are Hill's means for a dense polycrystal at 0 K. They say how a perfect crystal gives at first, and nothing of when it yields or breaks. Our DFT code, VASP or ABINIT gives the forces and stresses, and our own scripts fit the constants to them. Outside our DFT code they also relax the atoms, and they correct VASP's stress for its cutoff."}, "notes": ["VASP strained the relaxed crystal, in LAK."], "structure": {"cell": {"a": 8.191, "b": 16.134, "c": 3.638, "beta": 101.29}, "sites": [["Ca", "4b", 0, 0.1147, 0], ["Ca", "4b", 0.1289, 0.3194, 0.3404], ["La", "2a", 0.3529, 0, 0.6663], ["B", "2a", 0.7428, 0, 0.3775], ["B", "4b", 0.3114, 0.1967, 0.757], ["O", "2a", 0.1735, 0, 0.0834], ["O", "2a", 0.5706, 0, 0.2828], ["O", "4b", 0.1596, 0.1695, 0.558], ["O", "4b", 0.3196, 0.2717, 0.94], ["O", "4b", 0.3272, 0.4255, 0.4244], ["O", "4b", 0.4534, 0.1493, 0.7661]], "relaxed_in": "LAK", "starting_structure": "a measured one from the Crystallography Open Database"}, "values": {"bulk_modulus_in_GPa": 105, "shear_modulus_in_GPa": 43, "Young's_modulus_in_GPa": 113}, "notes_on_the_results": {"notes": ["Elastic constants in GPa (atoms relaxed under strains of about 1%, x along a and y in the plane of a and b): C₁₁ = 164, C₁₂ = 72.5, C₁₃ = 84.2, C₂₂ = 169, C₂₃ = 67.7, C₃₃ = 163, C₄₄ = 33.9, C₅₅ = 41.3, C₆₆ = 51.5, C₁₅ = 0.4, C₂₅ = 2.7, C₃₅ = 5.8, C₄₆ = 7.0.", "A polycrystal, by Hill's mean: bulk modulus 105 GPa, shear modulus 42.6 GPa, Young's modulus 113 GPa, Poisson's ratio 0.32."]}, "run_times": {"this_calculation": ["The learned potential PET-OMat, finite-difference Hessian to precondition DFT's relaxation, 9 runs (18 atoms): 10 to 23 s each on 4 vCPUs, summing to 2.6 min.", "VASP, LAK relaxation in a fixed cell for the elastic constants, 9 runs (18 atoms, 81 k-points): from 7.1 min (3 steps) to 17 min (6 steps) on 16 vCPUs, summing to 1.7 h.", "Together these used 27 vCPU-hours."]}}